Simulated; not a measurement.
{"formula": "Sr2Pd2Sb3", "space_group": "Cmcm", "property": "Bader charges", "method": {"name": "r²SCAN+rVV10, with Bader's analysis of the density", "program": "our DFT code", "known_error": "In our tests on over 100 crystals, our DFT code's and VASP's mean charges of an element differed by 0.01 e in the median, and by about 0.3 e at most, in perchlorates, where our DFT code's match a calculation with all the electrons."}, "notes": ["Sites are numbered by element in the order of the structure's list, and are given only where an element's atoms differ by 0.05 e or more.", "A Bader charge is not an oxidation state: in a salt it's usually smaller, and in an alloy it also counts how the atoms share the space.", "Our own script averages the atoms' charges, and gives any maximum of the density on a bond between two like atoms of a non-metal or metalloid to those atoms.", "Electrons between the atoms, as in an electride, count as an atom's unless the density has a maximum there.", "The values leave out spin–orbit coupling."], "structure": {"cell": {"a": 4.754, "b": 20.698, "c": 7.269}, "sites": [["Sr", "4c", 0, 0.0436, 0.25], ["Sr", "4c", 0, 0.8393, 0.25], ["Pd", "8f", 0, 0.2969, 0.5519], ["Sb", "4c", 0, 0.2204, 0.25], ["Sb", "8f", 0, 0.4242, 0.0461]], "relaxed_in": "r²SCAN+rVV10", "starting_structure": "a calculated one from the Alexandria database"}, "values": {"mean_charges_e": {"Sr": 1.37, "Pd": -0.53, "Sb": -0.56}, "charges_of_unlike_sites_e": {"Sb1": -0.05, "Sb2": -0.81}, "mean_basin_volumes_Å3": {"Sr": 19.2, "Pd": 21.1, "Sb": 32.7}}, "ground_state": {"method": "r²SCAN+rVV10", "program": "our DFT code", "energy_above_hull_meV_per_atom": 73, "magnetic_order": "none"}, "run_times": {"this_property": ["Our DFT code, r²SCAN+rVV10 single point with Bader charges (14 atoms, 288 k-points): 19 s on 16 vCPUs (Intel Xeon)."]}}